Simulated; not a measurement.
{"formula": "CsTb(CO3)2", "space_group": "C2/c", "property": "effective masses", "method": {"name": "r²SCAN without spin–orbit coupling or phonons, as the bare bands' conductivity masses, averaged over each edge's carriers at 300 K", "program": "Our DFT code and BoltzTraP2 26.3.1"}, "notes": ["A carrier's mass is the harmonic mean over directions.", "The distance to the next band is the least at one k-point, among the states within 0.1 eV of the edge.", "Real 4f levels, which are left out, can lie within the gap, and then take the place of a band edge.", "Coordinates of k are in the reciprocal axes of the conventional cell.", "The remaining notes are on the crystal's structure and ground state.", "Tb is calculated as trivalent, with its 4f electrons held in the core, so their moment and levels are left out. Its PAW file is pslibrary's, regenerated with an added f projector that was set by agreement with VASP.", "Tb's filled 4f level can really lie above the anions' bands, and narrow the gap greatly.", "The gap in r²SCAN is usually too narrow, unless a real 4f level lies inside it."], "caution": "Some of these results are doubtful; see the notes after them.", "values": {"electron_mass_mₑ": 1.2, "electron_masses_by_direction_mₑ": {"at 9° from a": 0.87, "along b": 1.1, "at 9° from the normal to the ab plane": 1.8}, "electron_density_of_states_mass_mₑ": 1.2, "effective_density_of_conduction_states_at_300_K_per_cm3": 3.2e+19, "conduction_bottom_at": "zone-boundary point k = (0, 1, 0)", "distance_to_the_next_conduction_band_eV": 0.24, "hole_mass_mₑ": 3.5, "hole_masses_by_direction_mₑ": {"at 16° from [101]": 1.7, "along b": 4.7, "at 3° from [10−1]": 18}, "hole_density_of_states_mass_mₑ": 5.9, "effective_density_of_valence_states_at_300_K_per_cm3": 3.6e+20, "valence_top_at": "zone-boundary point k = (0, 1, 0)", "distance_to_the_next_valence_band_eV": 0.14}, "structure": {"cell": {"a": 9.04, "b": 9.241, "c": 7.34, "beta": 110.93}, "sites": [["Cs", "4e", 0, 0.0963, 0.25], ["Tb", "4e", 0, 0.5925, 0.25], ["C", "8f", 0.219, 0.3711, 0.2363], ["O", "8f", 0.0832, 0.3793, 0.0919], ["O", "8f", 0.1776, 0.2234, 0.7572], ["O", "8f", 0.2402, 0.4645, 0.3727]], "relaxed_in": "r²SCAN", "starting_structure": "a calculated one from the Alexandria database"}, "ground_state": {"method": "r²SCAN", "program": "our DFT code", "energy_above_hull_meV_per_atom": 0, "magnetic_order_without_4f_moments": "none"}, "notes_on_the_results": {"on_the_method": {"known_error": "We have no test on bands as narrow as its holes', whose masses depend strongly on the functional, and whose real carriers often hop as small polarons."}}, "run_times": {"this_property": ["Our DFT code, r²SCAN single point with band energies, 5 runs (20 atoms, 45 k-points): from 10 s (bands at 57 k-points) to 36 s (bands at 320 k-points) on 16 vCPUs, summing to 84 s.", "BoltzTraP2, band interpolation and Boltzmann transport (20 atoms, 6 bands, 559 irreducible k-points): 5 s on 4 vCPUs (Intel Xeon).", "Together these used 23 vCPU-minutes."]}}